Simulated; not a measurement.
{"formula": "SrMgAu2Si2", "space_group": "P-3m1", "property": "plasma frequency and Fermi velocity", "method": {"name": "r²SCAN", "program": "The DFT code and BoltzTraP2 26.3.1", "known_error": "In our tests on 28 metals, its plasma frequencies missed the measured ones by 13% in the median and were mostly too high, most of all in the magnets Fe and FeSn, at 1.7 and 2.6 times the measured."}, "notes": ["BoltzTraP2 interpolated the bands from 211 irreducible k-points. The sums over the Fermi surface are at 300 K, without spin–orbit coupling. The plasma frequency is Drude's, unscreened. All electrons are taken to have one mean free path λ, which isn't calculated. Correlations that make electrons heavier are left out."], "structure": {"cell": {"a": 4.336, "c": 7.473}, "sites": [["Sr", "1a", 0, 0, 0], ["Mg", "1b", 0, 0, 0.5], ["Au", "2d", "1/3", "2/3", 0.3138], ["Si", "2d", "1/3", "2/3", 0.7115]], "relaxed_in": "r²SCAN", "starting_structure": "a calculated one from the Alexandria database"}, "values": {"plasma_frequency_eV": 4.66, "rms_fermi_velocity_1e5_m_per_s": 7.0, "resistivity_times_mean_free_path_1e-16_ohm_m2": 16.6, "lowest_plasma_frequency_eV": 3.99, "highest_plasma_frequency_eV": 4.96, "resistivity_times_mean_free_path_along_best_axis_1e-16_ohm_m2": 15.4, "resistivity_times_mean_free_path_along_worst_axis_1e-16_ohm_m2": 19.6}, "ground_state": {"method": "r²SCAN", "program": "dft", "energy_above_hull_meV_per_atom": 64, "magnetic_order": "none"}, "notes_on_the_results": {"notes": ["The plasma frequency is 4.96 eV in the ab plane and 3.99 along c, with a root mean square of 4.66. On their own k-mesh, these sums have 0.34 states per eV and atom at the Fermi level.", "The resistivity times λ is 15.4 × 10⁻¹⁶ Ω m² in the ab plane and 19.6 along c, with a harmonic mean of 16.6."]}, "run_times": {"this_property": ["r²SCAN single point with band energies, 2 runs (6 atoms, 450 k-points): 15 s (bands at 82 k-points) and 24 s (bands at 211 k-points) on 4 vCPUs (AMD EPYC).", "r²SCAN single point with band energies (6 atoms, 450 k-points, bands at 320 k-points): 9 s on 16 vCPUs (AMD EPYC).", "BoltzTraP2, band interpolation and Boltzmann transport, 2 runs (6 atoms, 5 bands): 10 s (82 irreducible k-points) and 10 s (211 irreducible k-points) on 4 vCPUs (AMD EPYC).", "Together these used 6.3 vCPU-minutes."]}}